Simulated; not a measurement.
{"formula": "Ni2ZnGe", "space_group": "Fm-3m", "property": "relaxed structure and formation energy", "method": {"name": "r²SCAN", "program": "dft", "known_error": "On alloys and other crystals with few anions or none in our tests, it missed measured formation enthalpies by 0.05 eV per atom and volumes by 1.5% on average. Its competing phases and elements may have used one too. Put on one zero, their energies agreed within 0.13 meV per atom in nine of ten, but about one magnetic run in fifty ended in another state."}, "notes": ["A learned potential took the relaxation's first steps, and DFT finished it. No distortion of lower symmetry was looked for, except any that an order of spins or orbitals brings, so the crystal may be unstable against one.", "The hull is built from a list of measured and predicted phases of these elements, in the same method. Most of those were relaxed by a learned potential and then loosely by DFT, which in a few left the potential's cell as it was.", "In our tests the cohesive energies of 22 transition metals missed by 0.4 eV per atom on average, and a compound carries its elements' errors in proportion.", "The states at the Fermi level are averaged over about 0.1 eV.", "The formation energy is relative to ferromagnetic fcc Ni, hcp Zn and diamond Ge.", "Our list of phases has no other structure of this formula, so none was compared."], "structure": {"cell": {"a": 5.736}, "sites": [["Ni", "8c", 0.25, 0.25, 0.25], ["Zn", "4a", 0, 0, 0], ["Ge", "4b", 0.5, 0.5, 0.5]], "relaxed_in": "r²SCAN", "before_relaxation": {"source": "a calculated one from the Materials Project", "space_group": "Fm-3m", "cell": {"a": 5.811}, "sites": [["Ni", "8c", 0.25, 0.25, 0.25], ["Zn", "4a", 0, 0, 0], ["Ge", "4b", 0.5, 0.5, 0.5]]}}, "values": {"formation_energy_eV_per_atom": -0.21, "energy_above_hull_meV_per_atom": 49, "cohesive_energy_eV_per_atom": 3.87, "band_gap_eV": 0.0, "states_at_fermi_level_per_eV_per_atom": 0.44, "unenhanced_sommerfeld_coefficient_mJ_per_K2_per_mol_of_atoms": 1.04, "density_g_per_cm3": 8.99, "volume_Å3_per_atom": 11.8, "magnetic_order": "none", "dimensions_of_bonding": 3, "is_polar": false, "nearest_neighbours_Å": {"Ni–Ge": 2.48, "Ni–Zn": 2.48}, "neighbours": {"Ni": "4 Zn at 2.48 Å, 4 Ge at 2.48 Å and 6 Ni at 2.87 Å", "Zn": "8 Ni at 2.48 Å and 6 Ge at 2.87 Å", "Ge": "8 Ni at 2.48 Å and 6 Zn at 2.87 Å"}, "lowest_mixture_of_other_formulas": [{"formula": "Ni6Zn5Ge", "space_group": "Immm", "share_of_atoms": 0.6, "formation_energy_eV_per_atom": -0.257, "structure_is_by_analogy": true}, {"formula": "NiGe", "space_group": "Pnma", "share_of_atoms": 0.4, "formation_energy_eV_per_atom": -0.263, "structure_is_from": "the Materials Project"}], "energy_above_that_mixture_meV_per_atom": 49}, "notes_on_the_results": {"notes": ["The relaxed crystal is itself among the listed phases, one from the Materials Project, and the Materials Project or the COD lists a sample in its space group.", "No lower state came from starting with parallel or opposed spins."]}, "run_times": {"relaxation_and_ground_state": ["r²SCAN single point, 11 runs: from 4 s (4 atoms, 9×9×9 k-mesh, light settings) to 9 s (8 atoms, 432 k-points, spin-polarised, light settings) on 4 vCPUs (AMD EPYC), summing to 71 s.", "r²SCAN relaxation, 2 runs (4 atoms, 5 steps): 7 s (9×9×9 k-mesh) and 10 s (16×16×16 k-mesh) on 4 vCPUs (AMD EPYC).", "r²SCAN single point with band energies (4 atoms, 1,024 k-points, bands at 145 k-points): 8 s on 4 vCPUs (AMD EPYC).", "Together these used 6.4 vCPU-minutes."]}}